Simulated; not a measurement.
{"formula": "Na2LiScF6", "space_group": "P2_1/c", "property": "relaxed structure and formation energy", "method": {"name": "r²SCAN", "program": "dft", "known_error": "On oxides and halides in our tests, it missed measured formation enthalpies by 0.07 eV per atom and volumes by 1% on average. Its competing phases and elements may have used any of our builds. Put on one zero, their energies agreed within 0.13 meV per atom in nine of ten, but about one magnetic run in fifty ended in another state."}, "notes": ["A learned potential took the relaxation's first steps, and DFT finished it. No distortion of lower symmetry was looked for, except any that an order of spins or orbitals brings, so the crystal may be unstable against one.", "The hull is built from a list of measured and predicted phases of these elements, in the same method. Most of those were relaxed by a learned potential and then loosely by DFT, which in a few left the potential's cell as it was.", "In our tests the cohesive energies of 22 transition metals missed by 0.4 eV per atom on average, and a compound carries its elements' errors in proportion.", "A label such as F1 counts that element's sites, in the structure's order.", "The formation energy is relative to bcc Na, bcc Li, hcp Sc (ferromagnetic in r²SCAN, unlike the real metal; the moments lower that metal by about 40 meV per Sc atom) and F₂ molecules.", "The gap of a halide in r²SCAN is typically 25 to 35% too narrow, by our tests."], "values": {"formation_energy_eV_per_atom": -3.544, "energy_above_hull_meV_per_atom": 12, "cohesive_energy_eV_per_atom": 4.85, "band_gap_eV": 7.89, "gap_is_direct": false, "least_direct_gap_eV": 7.92, "density_g_per_cm3": 3.02, "volume_Å3_per_atom": 11.64, "magnetic_order": "none", "dimensions_of_bonding": 3, "is_polar": false, "nearest_neighbours_Å": {"Sc–F": 2.01, "Li–F": 2.03, "Na–F": 2.27}, "neighbours": {"Na": "8 F at 2.27 to 2.84 Å [1 more F at 3.22 Å]", "Li": "6 F (2 at 2.03, 2 at 2.04 and 2 at 2.08 Å) [LiF₆ octahedron, angles 87 to 93°]", "Sc": "6 F at 2.01 Å [ScF₆ octahedron]", "F1": "1 Sc at 2.01 Å, 1 Li at 2.03 Å and 3 Na (1 at 2.30, 1 at 2.52 and 1 at 2.72 Å)", "F2": "1 Sc at 2.01 Å, 1 Li at 2.04 Å and 3 Na (1 at 2.29, 1 at 2.50 and 1 at 2.84 Å)", "F3": "1 Sc at 2.01 Å, 1 Li at 2.08 Å and 2 Na at 2.27 and 2.34 Å"}, "shortest_distances_of_other_pairs_Å": {"Na–Li": 3.12, "Na–Sc": 3.15, "Na–Na": 3.72, "Li–Sc": 3.87}, "lowest_mixture_of_other_formulas": [{"formula": "Na3Li3Sc2F12", "space_group": "Ia-3d", "share_of_atoms": 0.667, "formation_energy_eV_per_atom": -3.574, "structure_is_from": "the Materials Project"}, {"formula": "Na3ScF6", "space_group": "P2_1/c", "share_of_atoms": 0.333, "formation_energy_eV_per_atom": -3.519, "structure_is_from": "the Materials Project"}], "energy_above_that_mixture_meV_per_atom": 12}, "structure": {"cell": {"a": 5.37, "b": 5.576, "c": 9.366, "beta": 123.9}, "sites": [["Na", "4e", 0.2262, 0.0591, 0.7468], ["Li", "2a", 0, 0, 0], ["Sc", "2d", 0.5, 0, 0.5], ["F", "4e", 0.145, 0.1998, 0.4457], ["F", "4e", 0.2441, 0.7046, 0.4398], ["F", "4e", 0.3635, 0.0411, 0.253]], "relaxed_in": "r²SCAN", "before_relaxation": {"source": "a calculated one from the Alexandria database", "space_group": "P2_1/c", "cell": {"a": 5.487, "b": 5.676, "c": 9.537, "beta": 124.08}, "sites": [["Na", "4e", 0.2282, 0.0553, 0.7466], ["Li", "2a", 0, 0, 0], ["Sc", "2d", 0.5, 0, 0.5], ["F", "4e", 0.15, 0.1996, 0.4467], ["F", "4e", 0.2449, 0.7075, 0.4402], ["F", "4e", 0.3638, 0.0407, 0.2545]]}}, "notes_on_the_results": {"notes": ["Through its 8 F, Na shares faces with 1 Li and 1 Sc, edges with 4 Na, 2 Li and 2 Sc, and corners with 6 Na, 1 Li and 1 Sc. Through its 6 F, Li shares faces with 2 Na, edges with 4 Na, and corners with 2 Na and 6 Sc. Through its 6 F, Sc shares faces with 2 Na, edges with 4 Na, and corners with 2 Na and 6 Li.", "Another structure of this formula, one from the Materials Project in space group Fm-3m, lies 69 meV per atom above the crystal.", "No moments survive from a start with parallel spins.", "The band gap is indirect, from a point near k = (0, 0.17, 0) to the zone-boundary point k = (0.5, 0, 0). The least direct gap lies at the zone-boundary point k = (0.5, 0, 0). Here k is in the reciprocal axes of the conventional cell."]}, "run_times": {"relaxation_and_ground_state": ["The learned potential PET-MAD, first guess at the structure, which DFT may not use (20 atoms): 17 s on 4 vCPUs (AMD EPYC).", "r²SCAN single point (20 atoms, 36 k-points, spin-polarised): 20 s on 4 vCPUs (Intel Xeon).", "r²SCAN single point (20 atoms, 168 k-points): 15 s on 16 vCPUs (Intel Xeon).", "r²SCAN relaxation (20 atoms, 36 k-points, 4 steps): 6 s on 16 vCPUs (Intel Xeon).", "r²SCAN single point with band energies, 2 runs (20 atoms, 36 k-points): 7 s (bands at 41 k-points) and 13 s (bands at 98 k-points) on 16 vCPUs (Intel Xeon).", "Together these used 13 vCPU-minutes."]}}